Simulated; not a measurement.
{"formula": "Ti45Se16", "space_group": "C2/m", "property": "Bader charges", "method": {"name": "r²SCAN, with Bader's analysis of the density", "program": "our DFT code", "known_error": "In our tests on over 100 crystals, our DFT code's and VASP's mean charges of an element differed by 0.01 e in the median, and by about 0.3 e at most, in perchlorates, where our DFT code's match a calculation with all the electrons."}, "notes": ["Sites are numbered by element in the order of the structure's list, and are given only where an element's atoms differ by 0.05 e or more.", "A Bader charge is not an oxidation state: in a salt it's usually smaller, and in an alloy it also counts how the atoms share the space.", "Our own script averages the atoms' charges, and gives any maximum of the density on a bond between two like atoms of a non-metal or metalloid to those atoms.", "Electrons between the atoms, as in an electride, count as an atom's unless the density has a maximum there.", "The remaining notes are on the crystal's structure and ground state.", "r²SCAN can give a metal moments that are too large, or that the real one lacks, and can choose the wrong order."], "values": {"mean_charges_e": {"Ti": 0.59, "Se": -1.65}, "charges_of_unlike_sites_e": {"Ti1": 0.64, "Ti2": 0.39, "Ti3": 0.2, "Ti4": 0.49, "Ti5": 0.83, "Ti6": 0.84, "Ti7": 0.77, "Ti8": 0.74, "Ti9": 1.0, "Ti10": 0.35, "Ti11": 0.55, "Ti12": 0.11, "Ti13": 0.84, "Ti14": 0.44, "Ti15": 0.35, "Ti16": 0.45, "Ti17": 0.84, "Ti18": 1.06, "Ti19": 0.76, "Ti20": 0.22, "Ti21": 0.39, "Ti22": 0.75, "Ti23": 0.49, "Se1": -1.78, "Se2": -1.58, "Se3": -1.8, "Se4": -1.5, "Se5": -1.73, "Se6": -1.52, "Se7": -1.55, "Se8": -1.71}, "mean_basin_volumes_Å3": {"Ti": 14.3, "Se": 22.5}}, "structure": {"cell": {"a": 35.448, "b": 3.451, "c": 16.431, "beta": 91.44}, "sites": [["Ti", "2a", 0, 0, 0], ["Ti", "4i", 0.0068, 0, 0.7043], ["Ti", "4i", 0.0375, 0, 0.5444], ["Ti", "4i", 0.0869, 0, 0.9487], ["Ti", "4i", 0.088, 0, 0.3728], ["Ti", "4i", 0.1031, 0, 0.1628], ["Ti", "4i", 0.1339, 0, 0.5646], ["Ti", "4i", 0.1796, 0, 0.2942], ["Ti", "4i", 0.1865, 0, 0.7507], ["Ti", "4i", 0.2166, 0, 0.4805], ["Ti", "4i", 0.2201, 0, 0.0142], ["Ti", "4i", 0.2642, 0, 0.6377], ["Ti", "4i", 0.2722, 0, 0.8434], ["Ti", "4i", 0.2899, 0, 0.1163], ["Ti", "4i", 0.2997, 0, 0.4021], ["Ti", "4i", 0.3432, 0, 0.5695], ["Ti", "4i", 0.3564, 0, 0.9707], ["Ti", "4i", 0.3783, 0, 0.1689], ["Ti", "4i", 0.4325, 0, 0.3341], ["Ti", "4i", 0.4404, 0, 0.9415], ["Ti", "4i", 0.4476, 0, 0.7479], ["Ti", "4i", 0.4713, 0, 0.1311], ["Ti", "4i", 0.4794, 0, 0.5909], ["Se", "4i", 0.027, 0, 0.1497], ["Se", "4i", 0.0702, 0, 0.7891], ["Se", "4i", 0.1594, 0, 0.9141], ["Se", "4i", 0.1736, 0, 0.135], ["Se", "4i", 0.2585, 0, 0.2591], ["Se", "4i", 0.3605, 0, 0.3173], ["Se", "4i", 0.3755, 0, 0.7186], ["Se", "4i", 0.4125, 0, 0.5045]], "relaxed_in": "r²SCAN", "starting_structure": "a calculated one from the Materials Project"}, "ground_state": {"method": "r²SCAN", "program": "our DFT code", "energy_above_hull_meV_per_atom": 0, "magnetic_order": "antiferromagnetic"}, "run_times": {"this_property": ["Our DFT code, r²SCAN single point with Bader charges (61 atoms, 240 k-points, spin-polarised): 1.7 h on 32 vCPUs (AMD EPYC)."]}}